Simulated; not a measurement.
{"formula": "SrPtIn4", "space_group": "Pmma", "property": "Bader charges", "method": {"name": "r²SCAN, with Bader's analysis of the density", "program": "our DFT code", "known_error": "In our tests on over 100 crystals, our DFT code's and VASP's mean charges of an element differed by 0.01 e in the median, and by about 0.3 e at most, in perchlorates, where our DFT code's match a calculation with all the electrons."}, "notes": ["Sites are numbered by element in the order of the structure's list, and are given only where an element's atoms differ by 0.05 e or more.", "A Bader charge is not an oxidation state: in a salt it's usually smaller, and in an alloy it also counts how the atoms share the space.", "Our own script averages the atoms' charges, and gives any maximum of the density on a bond between two like atoms of a non-metal or metalloid to those atoms.", "Electrons between the atoms, as in an electride, count as an atom's unless the density has a maximum there.", "The values leave out spin–orbit coupling."], "structure": {"cell": {"a": 8.533, "b": 4.433, "c": 7.872}, "sites": [["Sr", "2e", 0.25, 0, 0.3958], ["Pt", "2e", 0.25, 0, 0.8002], ["In", "2a", 0, 0, 0], ["In", "2f", 0.25, 0.5, 0.0624], ["In", "4j", 0.0623, 0.5, 0.6951]], "relaxed_in": "r²SCAN", "starting_structure": "a calculated one from the Alexandria database"}, "values": {"mean_charges_e": {"Sr": 1.36, "Pt": -1.39, "In": 0.01}, "charges_of_unlike_sites_e": {"In1": 0.29, "In2": -0.12, "In3": -0.06}, "mean_basin_volumes_Å3": {"Sr": 20.6, "Pt": 25.8, "In": 25.6}}, "ground_state": {"method": "r²SCAN", "program": "our DFT code", "energy_above_hull_meV_per_atom": 59, "magnetic_order": "none"}, "notes_on_the_results": {"notes": ["The remaining notes are on the crystal's structure and ground state.", "The crystal lies 59 meV per atom above another structure of this formula, one from the Materials Project in space group Cmcm."]}, "run_times": {"this_property": ["Our DFT code, r²SCAN single point with Bader charges (12 atoms, 320 k-points): 18 s on 16 vCPUs (Intel Xeon)."]}}